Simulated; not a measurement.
{"formula": "Zr2CuGeSi3", "space_group": "Cmcm", "property": "optical response and colour of a metal", "method": {"name": "r²SCAN", "program": "dft", "known_error": "In our tests on 21 metals, its reflectance near 633 nm missed the measured one by 4 percentage points in the median, but by 19 to 28 in copper, TiN and AuAl₂, and in an earlier test by 38 in VN."}, "notes": ["The spectrum is that of independent particles, without local fields or spin–orbit coupling. The free electrons' damping isn't calculated, but taken as 0.1 eV. The transitions between bands are smeared by 0.1 eV, and their lifetimes, which would smooth peaks and dips, are left out.", "A reflectance is a flat surface's at normal incidence, and the colour is that of its mirror reflection in daylight. They and ε are means over polarisations. The film is free-standing and has that mean ε, and the sunlight is AM1.5G. The sphere is far smaller than the wavelength, and a value for a range is a mean over photon energy.", "The lowest plasmon is taken as the first energy at which ε₁ rises through zero with an ε₂ under 2, or under 5 if that zero is sharp. The strongest peak of energy loss can lie far higher. Over 8 eV ε₁ often grazes zero, so the plasmon can be many eV wide, and another zero could have counted. Its energy hasn't been tested against measurement."], "values": {"unscreened_plasma_energy_of_free_electrons_eV": 3.48, "least_unscreened_plasma_energy_over_polarisations_eV": 2.17, "polarisation_of_plasmon_and_onset": "along a", "lowest_plasmon_eV": 18.03, "interband_onset_eV": null, "reflectance_percent": {"450 nm": 53, "550 nm": 54, "633 nm": 54, "650 nm": 54}, "permittivity_at_633_nm": {"ε1": 6.0, "ε2": 24}, "interband_ε2": {"0.5 eV": 35, "0.75 eV": 34, "1 eV": 39, "1.25 eV": 30, "1.5 eV": 27, "2 eV": 24, "3 eV": 18, "5 eV": 13}, "colour_CIELAB": {"L*": 78, "a*": -1, "b*": 1, "C*": 2}, "sunlight_absorbed_by_an_opaque_piece_percent": 44, "daylight_through_a_10_nm_film_percent": 18, "width_of_hyperbolic_range_eV": 0.0, "absorption_of_a_small_sphere_in_water_um2_per_um3": {"400 to 700 nm": 11, "700 to 1350 nm": 4.2}, "mean_interband_ε2_from_800_to_2500_nm": 33}, "structure": {"cell": {"a": 3.72, "b": 33.154, "c": 3.701}, "sites": [["Zr", "4c", 0, 0.0467, 0.25], ["Zr", "4c", 0, 0.3223, 0.25], ["Cu", "4c", 0, 0.75, 0.25], ["Ge", "4c", 0, 0.6127, 0.25], ["Si", "4c", 0, 0.205, 0.25], ["Si", "4c", 0, 0.4768, 0.25], ["Si", "4c", 0, 0.887, 0.25]], "relaxed_in": "r²SCAN", "starting_structure": "a calculated one, made by putting other elements into a structure from the Materials Project or the Crystallography Open Database and relaxing it with the learned potential PET-OMat"}, "ground_state": {"method": "r²SCAN", "program": "dft", "energy_above_hull_meV_per_atom": 14, "magnetic_order": "none"}, "notes_on_the_results": {"notes": ["The free electrons' plasma energy is 3.48 eV (4.1 along a, 2.2 along b and 3.9 along c). The plasmon is given for light polarised along a, where the crystal conducts best. That polarisation's ε₁ first rises through zero at 0.65 eV, but with an ε₂ of 46 that is too damped to count as a plasmon. The lowest zero that is sharp, or has little loss, is the plasmon at 18.03 eV.", "For light polarised along a, the ε₂ of the transitions between bands is already over 1 at 0.3 eV, the lowest energy that is looked at, so no onset is given. A clear window, in which it stays under 1 just above the plasmon, is looked for only where the plasmon lies under 5 eV.", "The absorption of a small sphere of it in water has no strong, clear peak between 0.5 and 5 eV, but rises to 40 μm² per μm³ by 5 eV. The sphere's plasmon needs ε₁ near −3.5 and a small ε₂.", "From 3.28 eV to 4.12 eV, ε₁ is negative for one polarisation and positive for another, and that is the widest of several such stretches. But to count as hyperbolic it has to be larger in size than ε₂ in both, and no such range is 0.05 eV wide. Within that stretch it comes nearest at 3.84 eV, where ε is 0.66 + 16i along a, −1.5 + 14i along b and 1.6 + 16i along c."]}, "run_times": {"this_property": ["r²SCAN single point with independent-particle optics (14 atoms, 252 k-points, 159 bands, k·p interpolation between the k-points): 3.0 min on 4 vCPUs (AMD EPYC)."]}}